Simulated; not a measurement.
{"formula": "SmNi2B2", "space_group": "C2/c", "property": "plasma frequency and Fermi velocity", "method": {"name": "r²SCAN", "program": "Our DFT code and BoltzTraP2 26.3.1", "known_error": "In our tests on 28 metals, its plasma frequencies missed the measured ones by 13% in the median and were mostly too high, most of all in the magnets Fe and FeSn, at 1.7 and 2.6 times the measured."}, "notes": ["BoltzTraP2 interpolated the bands from 1208 irreducible k-points. The sums over the Fermi surface are at 300 K, without spin–orbit coupling. The plasma frequency is Drude's, unscreened. All electrons are taken to have one mean free path λ, which isn't calculated. Correlations that make electrons heavier are left out.", "The remaining notes are on the crystal's structure and ground state.", "Sm is calculated as trivalent, with its 4f electrons held in the core, so their moment and levels are left out. Its PAW file is pslibrary's, regenerated with an added f projector that was set by agreement with VASP."], "structure": {"cell": {"a": 8.46, "b": 5.407, "c": 6.787, "beta": 127.05}, "sites": [["Sm", "4e", 0, 0.1209, 0.25], ["Ni", "8f", 0.1231, 0.4057, 0.6996], ["B", "8f", 0.1724, 0.3257, 0.0282]], "relaxed_in": "r²SCAN", "starting_structure": "a calculated one from the Materials Project"}, "values": {"plasma_frequency_eV": 3.35, "rms_fermi_velocity_1e5_m_per_s": 3.47, "resistivity_times_mean_free_path_1e-16_ohm_m2": 16.1, "lowest_plasma_frequency_eV": 2.69, "highest_plasma_frequency_eV": 3.7, "resistivity_times_mean_free_path_along_best_axis_1e-16_ohm_m2": 13.6, "resistivity_times_mean_free_path_along_worst_axis_1e-16_ohm_m2": 24.0}, "ground_state": {"method": "r²SCAN", "program": "our DFT code", "energy_above_hull_meV_per_atom": 0, "magnetic_order_without_4f_moments": "none"}, "notes_on_the_results": {"notes": ["The plasma frequency is 3.70 eV along b, 3.58 at 20° from a and 2.69 at 20° from the normal to the ab plane, with a root mean square of 3.35. On their own k-mesh, these sums have 0.44 states per eV and atom at the Fermi level.", "The resistivity times λ is 13.6 × 10⁻¹⁶ Ω m² along b, 14.0 at 17° from a and 24.0 at 17° from the normal to the ab plane, with a harmonic mean of 16.1."]}, "run_times": {"this_property": ["Our DFT code, r²SCAN single point with band energies, 5 runs (10 atoms, 384 k-points): from 11 s (bands at 160 k-points) to 26 s (bands at 1,208 k-points) on 16 vCPUs (AMD EPYC), summing to 81 s.", "BoltzTraP2, band interpolation and Boltzmann transport, 3 runs (10 atoms, 5 bands): from 3 s (160 irreducible k-points) to 8 s (1,208 irreducible k-points) on 4 vCPUs (Intel Xeon), summing to 15 s.", "Together these used 23 vCPU-minutes."]}}